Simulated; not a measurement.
{"material": "TaIr on Si(001)", "family": "metallic compounds on silicon and germanium", "design": {"semiconductor": "Si", "face": "(001)", "contact": "TaIr"}, "name": "TaIr on Si(001)", "semiconductor": "Si", "semiconductor_face": "(001)", "contact": "TaIr", "contact_structure": "relaxed from COD 1523600", "contact_space_group": "Pmma", "spin": "none, so any magnetic order is left out", "terminating_element": null, "segregated_element": null, "method": "Periodic cells of alternating semiconductor and contact, each with two interfaces and its own orientation of the contact, which takes the strain. The learned potential PET-MAD chose each cell's endings and arrangement. Our DFT code then relaxed all but the semiconductor's middle in r²SCAN (PAW, 480 eV). A barrier joins r²SCAN's Fermi level to the bulk's HSE06 band edges through the electrostatic potential in that middle, with spin–orbit coupling in the valence edge. It and the interface energy are means of the cell's two interfaces. The interface energy is against the bulk semiconductor and the strained contact, whose strain energy is the learned potential's, at the chemical potentials given, and against the pure element for any added atoms. A relaxation has settled once its forces are under 0.12 eV/Å and the next step promises under 0.03 eV, or once they are under 0.35 eV/Å and two steps have gained under 0.03 eV.", "check_against_measurements": {"summary": "This method failed its comparison with measurements on such contacts. Against published barriers of 12 compound contacts on Si and Ge, half of them sputtered nitrides and most with one reading, it was 0.30 eV off (root mean square). The difference between two contacts was 0.36 eV off, which is worse than the 0.26 eV of predicting none, and had the right sign in only 7 of 18 pairs that differ by 0.2 eV or more. Three of the nitrides, including the worst miss, had an amorphous layer at the interface, which the calculation lacks, but it fails without them too. SiGe and interface energies are unchecked. So these values are this method's, and aren't known to be a real contact's.", "properties": {}}, "notes": ["every interface is clean and at 0 K; the search lets the outer 3 to 4 Å of each crystal mix, which for a reactive metal can take up most or all of the contact, as that may be only 11 Å thick", "the search is short and can miss the lowest arrangement, and the barriers have no image lowering or band bending", "the k-mesh is shifted to leave out the zone's centre, so states at a band's very edge aren't sampled; a negative barrier means that the Fermi level lies in the band, and its size is rough", "VASP supplied the band edges' small steps from the k-mesh to the true extrema, and the spin–orbit shift"], "caution": "Some of these results are doubtful; see the notes after them.", "electron_barrier_eV": 0.55, "hole_barrier_eV": 0.57, "hse06_band_gap_eV": 1.12, "interface_energy_J_per_m2": 0.53, "values_are": "means over the cells", "cells_without_a_result": 0, "barrier_standard_error_eV": 0.1, "barrier_standard_error_is": "from the 0.14 eV by which such a contact's cells usually scatter", "chemical_potentials_against_the_elements_eV": {"Si": 0.0, "Ta": -0.64, "Ir": -0.64}, "cells": [{"contact_face": "(100)", "contact_strains_percent": [-5.0, -6.1], "area_angstrom2": 74.0, "formula": "Ir40Si85Ta35", "electron_barrier_eV": 0.62, "hole_barrier_eV": 0.5, "interface_energy_J_per_m2": 0.02, "depth_of_the_deepest_atom_whose_bonding_differs_from_the_bulks_angstrom": 4.1, "k_mesh": [6, 2, 1], "largest_force_eV_per_angstrom": 0.101, "relaxation_settled": true, "thickest_mixed_layer_angstrom": 2.5, "contact_atoms": 75, "contact_atoms_over_3.6_angstrom_from_the_semiconductors": 44, "structure_from_the_learned_potential": {"lattice_angstrom": [[3.846, 3.846, 0.0], [-11.539, 7.693, 0.0], [2.713, -0.286, 38.395]], "species": ["Ta", "Ta", "Ta", "Ta", "Ta", "Ta", "Ir", "Ir", "Ir", "Ir", "Ir", "Ir", "Si", "Ir", "Ir", "Ir", "Ir", "Ir", "Ir", "Ta", "Ta", "Ta", "Ta", "Ta", "Si", "Si", "Si", "Si", "Ir", "Ir", "Si", "Si", "Si", "Si", "Si", "Si", "Si", "Si", "Si", "Si", "Si", "Si", "Si", "Si", "Si", "Si", "Si", "Si", "Si", "Si", "Si", "Si", "Si", "Si", "Si", "Si", "Si", "Si", "Si", "Si", "Si", "Si", "Si", "Si", "Si", "Si", "Si", "Si", "Si", "Si", "Si", "Si", "Si", "Si", "Si", "Si", "Si", "Si", "Si", "Si", "Si", "Si", "Si", "Si", "Si", "Si", "Si", "Si", "Si", "Si", "Si", "Si", "Si", "Si", "Si", "Si", "Si", "Si", "Si", "Si", "Si", "Si", "Si", "Si", "Ir", "Ir", "Si", "Si", "Si", "Si", "Si", "Si", "Ta", "Ta", "Ta", "Ta", "Ta", "Ta", "Ir", "Ir", "Ir", "Ir", "Ir", "Ir", "Ir", "Ir", "Ir", "Ir", "Ir", "Ir", "Ta", "Ta", "Ta", "Ta", "Ta", "Ta", "Ta", "Ta", "Ta", "Ta", "Ta", "Ta", "Ir", "Ir", "Ir", "Ir", "Ir", "Ir", "Ir", "Ir", "Ir", "Ir", "Ir", "Ir", "Ta", "Ta", "Ta", "Ta", "Ta", "Ta"], "cartesian_positions_angstrom": [[-3.181, 5.148, -16.438], [-6.416, 8.372, -16.423], [1.941, 3.886, -16.375], [0.011, 1.969, -16.373], [-1.247, 7.051, -16.42], [-8.358, 6.452, -16.415], [-5.824, 5.733, -15.828], [-3.851, 7.702, -15.828], [-9.01, 8.957, -15.659], [-2.593, 2.583, -15.661], [-7.084, 10.889, -15.641], [-0.674, 4.489, -15.636], [-4.821, 6.688, -13.84], [-4.33, 4.294, -13.987], [-7.248, 7.208, -13.966], [-5.341, 9.134, -13.95], [-2.386, 6.212, -13.962], [-1.003, 0.969, -13.858], [0.904, 2.903, -13.828], [-7.974, 9.842, -13.291], [0.21, 5.542, -13.255], [-1.752, 3.664, -13.221], [-9.795, 7.816, -13.219], [-6.807, 4.768, -12.913], [0.16, 1.69, -11.957], [1.908, 3.882, -11.877], [-7.423, 7.676, -11.648], [-4.113, 3.811, -11.65], [-1.719, 5.768, -11.294], [-6.061, 9.669, -11.265], [-8.296, 9.889, -10.668], [-7.527, 5.643, -10.456], [0.188, 4.814, -10.359], [-3.935, 5.738, -10.319], [-0.116, 2.497, -9.83], [-5.669, 9.615, -8.95], [-2.018, 5.742, -8.889], [-5.789, 5.796, -8.88], [-2.096, 1.884, -8.784], [1.897, 1.951, -8.776], [-9.567, 7.661, -7.528], [-1.923, 7.688, -7.535], [-5.76, 7.72, -7.527], [-2.006, 3.849, -7.482], [1.976, 3.851, -7.41], [3.908, 3.845, -6.107], [-3.842, 7.694, -6.144], [-7.669, 7.698, -6.133], [-0.022, 3.835, -6.133], [-3.892, 3.856, -6.106], [0.0, 1.923, -4.76], [-7.693, 5.77, -4.76], [-7.693, 9.616, -4.76], [0.0, 5.77, -4.76], [-3.846, 5.77, -4.76], [-5.77, 9.616, -3.4], [-1.923, 5.77, -3.4], [-5.77, 5.77, -3.4], [1.923, 1.923, -3.4], [-1.923, 1.923, -3.4], [-9.616, 7.693, -2.04], [-1.923, 7.693, -2.04], [-5.77, 7.693, -2.04], [1.923, 3.846, -2.04], [-1.923, 3.846, -2.04], [-3.846, 7.693, -0.68], [0.0, 3.846, -0.68], [-3.846, 3.846, -0.68], [-7.693, 7.693, -0.68], [3.846, 3.846, -0.68], [-7.693, 5.77, 0.68], [0.0, 5.77, 0.68], [-3.846, 5.77, 0.68], [-7.693, 9.616, 0.68], [0.0, 1.923, 0.68], [-1.923, 5.77, 2.04], [1.923, 1.923, 2.04], [-1.923, 1.923, 2.04], [-5.77, 5.77, 2.04], [-5.77, 9.616, 2.04], [-1.923, 7.693, 3.4], [1.923, 3.846, 3.4], [-1.923, 3.846, 3.4], [-5.77, 7.693, 3.4], [-9.616, 7.693, 3.4], [0.0, 3.846, 4.76], [-7.693, 7.693, 4.76], [3.846, 3.846, 4.76], [-3.846, 3.846, 4.76], [-3.846, 7.693, 4.76], [-0.062, 5.787, 6.128], [-7.611, 9.594, 6.12], [-0.048, 1.906, 6.105], [-3.834, 5.753, 6.089], [-7.672, 5.82, 6.206], [-9.594, 9.455, 7.337], [-5.664, 5.906, 7.514], [-1.989, 2.117, 7.458], [-1.988, 5.648, 7.532], [-5.757, 9.64, 7.618], [1.867, 3.777, 8.455], [-2.345, 7.796, 8.696], [-4.802, 7.508, 9.144], [-9.57, 7.86, 9.063], [-2.024, 3.854, 9.16], [-5.936, 9.41, 9.968], [3.6, 3.824, 9.997], [0.225, 3.69, 10.138], [-4.19, 3.899, 10.194], [-2.013, 1.727, 10.18], [-7.523, 7.585, 10.303], [-1.941, 5.927, 10.3], [-7.058, 4.791, 11.304], [-5.124, 6.762, 11.786], [-10.015, 7.947, 11.834], [-8.113, 9.843, 11.954], [0.062, 5.576, 12.02], [-1.865, 3.67, 11.995], [-1.095, 0.983, 12.358], [0.808, 2.886, 12.412], [-4.49, 4.306, 12.525], [-2.559, 6.239, 12.556], [-5.593, 9.246, 12.671], [-7.56, 7.281, 12.681], [-7.26, 10.937, 14.275], [-9.185, 8.989, 14.331], [-2.74, 2.607, 14.332], [-0.833, 4.536, 14.341], [-5.998, 5.779, 14.35], [-4.054, 7.723, 14.322], [1.7, 3.832, 14.908], [-0.225, 1.912, 14.953], [-3.456, 5.133, 15.006], [-1.522, 7.046, 15.012], [-6.67, 8.306, 15.036], [-8.607, 6.387, 15.073], [-6.267, 5.513, 16.926], [-9.476, 8.715, 16.943], [-1.129, 4.205, 16.929], [-4.344, 7.437, 16.894], [-7.554, 10.636, 16.905], [0.793, 6.129, 16.92], [-5.05, 9.94, 17.642], [-0.536, 1.606, 17.582], [-3.749, 4.816, 17.571], [-6.968, 8.023, 17.629], [1.39, 3.536, 17.578], [-1.83, 6.738, 17.577], [-3.408, 8.377, 19.402], [-6.619, 11.568, 19.423], [-2.111, 3.23, 19.382], [-5.329, 6.457, 19.4], [-8.54, 9.65, 19.425], [-0.186, 5.155, 19.384], [-7.957, 7.034, 20.102], [0.392, 2.529, 20.077], [-2.793, 5.765, 20.04], [-6.033, 8.955, 20.11], [2.315, 4.452, 20.09], [-0.87, 7.691, 20.021]]}, "structure_relaxed_in_r2scan": {"lattice_angstrom": [[3.846, 3.846, 0.0], [-11.539, 7.693, 0.0], [2.097, -0.855, 38.21]], "species": ["Ta", "Ta", "Ta", "Ta", "Ta", "Ta", "Ir", "Ir", "Ir", "Ir", "Ir", "Ir", "Si", "Ir", "Ir", "Ir", "Ir", "Ir", "Ir", "Ta", "Ta", "Ta", "Ta", "Ta", "Si", "Si", "Si", "Si", "Ir", "Ir", "Si", "Si", "Si", "Si", "Si", "Si", "Si", "Si", "Si", "Si", "Si", "Si", "Si", "Si", "Si", "Si", "Si", "Si", "Si", "Si", "Si", "Si", "Si", "Si", "Si", "Si", "Si", "Si", "Si", "Si", "Si", "Si", "Si", "Si", "Si", "Si", "Si", "Si", "Si", "Si", "Si", "Si", "Si", "Si", "Si", "Si", "Si", "Si", "Si", "Si", "Si", "Si", "Si", "Si", "Si", "Si", "Si", "Si", "Si", "Si", "Si", "Si", "Si", "Si", "Si", "Si", "Si", "Si", "Si", "Si", "Si", "Si", "Si", "Si", "Ir", "Ir", "Si", "Si", "Si", "Si", "Si", "Si", "Ta", "Ta", "Ta", "Ta", "Ta", "Ta", "Ir", "Ir", "Ir", "Ir", "Ir", "Ir", "Ir", "Ir", "Ir", "Ir", "Ir", "Ir", "Ta", "Ta", "Ta", "Ta", "Ta", "Ta", "Ta", "Ta", "Ta", "Ta", "Ta", "Ta", "Ir", "Ir", "Ir", "Ir", "Ir", "Ir", "Ir", "Ir", "Ir", "Ir", "Ir", "Ir", "Ta", "Ta", "Ta", "Ta", "Ta", "Ta"], "cartesian_positions_angstrom": [[-3.159, 5.147, -16.424], [-6.398, 8.37, -16.376], [1.964, 3.894, -16.329], [0.044, 1.965, -16.361], [-1.222, 7.041, -16.362], [-8.345, 6.451, -16.344], [-5.847, 5.686, -15.808], [-3.885, 7.642, -15.811], [-9.037, 8.907, -15.59], [-2.598, 2.529, -15.608], [-7.103, 10.855, -15.639], [-0.697, 4.439, -15.634], [-4.858, 6.652, -13.772], [-4.331, 4.283, -13.965], [-7.244, 7.191, -13.941], [-5.328, 9.125, -13.917], [-2.383, 6.175, -13.948], [-0.979, 0.946, -13.832], [0.884, 2.907, -13.836], [-7.961, 9.839, -13.298], [0.215, 5.504, -13.225], [-1.775, 3.648, -13.158], [-9.791, 7.823, -13.111], [-6.825, 4.678, -12.906], [0.177, 1.7, -11.918], [1.898, 3.84, -11.868], [-7.439, 7.634, -11.637], [-4.102, 3.794, -11.632], [-1.709, 5.743, -11.261], [-6.07, 9.576, -11.229], [-8.326, 9.79, -10.673], [-7.53, 5.595, -10.447], [0.213, 4.833, -10.335], [-3.946, 5.769, -10.318], [-0.113, 2.528, -9.809], [-5.656, 9.591, -8.928], [-2.071, 5.747, -8.863], [-5.782, 5.786, -8.866], [-2.089, 1.897, -8.775], [1.884, 1.938, -8.762], [-9.579, 7.646, -7.524], [-1.907, 7.682, -7.523], [-5.758, 7.709, -7.512], [-2.001, 3.859, -7.476], [1.97, 3.852, -7.409], [3.899, 3.843, -6.11], [-3.829, 7.698, -6.14], [-7.675, 7.695, -6.135], [-0.026, 3.833, -6.13], [-3.878, 3.855, -6.094], [0.0, 1.923, -4.76], [-7.693, 5.77, -4.76], [-7.693, 9.616, -4.76], [0.0, 5.77, -4.76], [-3.846, 5.77, -4.76], [-5.77, 9.616, -3.4], [-1.923, 5.77, -3.4], [-5.77, 5.77, -3.4], [1.923, 1.923, -3.4], [-1.923, 1.923, -3.4], [-9.616, 7.693, -2.04], [-1.923, 7.693, -2.04], [-5.77, 7.693, -2.04], [1.923, 3.846, -2.04], [-1.923, 3.846, -2.04], [-3.846, 7.693, -0.68], [0.0, 3.846, -0.68], [-3.846, 3.846, -0.68], [-7.693, 7.693, -0.68], [3.846, 3.846, -0.68], [-7.693, 5.77, 0.68], [0.0, 5.77, 0.68], [-3.846, 5.77, 0.68], [-7.693, 9.616, 0.68], [0.0, 1.923, 0.68], [-1.923, 5.77, 2.04], [1.923, 1.923, 2.04], [-1.923, 1.923, 2.04], [-5.77, 5.77, 2.04], [-5.77, 9.616, 2.04], [-1.923, 7.693, 3.4], [1.923, 3.846, 3.4], [-1.923, 3.846, 3.4], [-5.77, 7.693, 3.4], [-9.616, 7.693, 3.4], [0.0, 3.846, 4.76], [-7.693, 7.693, 4.76], [3.846, 3.846, 4.76], [-3.846, 3.846, 4.76], [-3.846, 7.693, 4.76], [-0.056, 5.79, 6.125], [-7.619, 9.59, 6.117], [-0.052, 1.9, 6.102], [-3.821, 5.763, 6.09], [-7.652, 5.826, 6.203], [-9.603, 9.439, 7.349], [-5.641, 5.953, 7.524], [-1.98, 2.081, 7.454], [-1.974, 5.68, 7.531], [-5.745, 9.577, 7.579], [1.864, 3.77, 8.472], [-2.274, 7.826, 8.719], [-4.804, 7.562, 9.181], [-9.568, 7.998, 9.182], [-1.979, 3.845, 9.122], [-5.98, 9.539, 9.914], [3.586, 3.853, 10.019], [0.222, 3.742, 10.194], [-4.125, 3.792, 10.215], [-2.049, 1.754, 10.22], [-7.479, 7.636, 10.347], [-1.89, 5.895, 10.306], [-7.047, 4.82, 11.271], [-5.11, 6.802, 11.761], [-10.0, 7.947, 11.865], [-8.124, 9.861, 11.961], [0.053, 5.61, 12.036], [-1.871, 3.704, 11.98], [-1.089, 0.995, 12.378], [0.821, 2.88, 12.444], [-4.523, 4.349, 12.533], [-2.578, 6.271, 12.564], [-5.602, 9.238, 12.653], [-7.55, 7.267, 12.694], [-7.255, 10.954, 14.278], [-9.174, 9.006, 14.338], [-2.728, 2.631, 14.33], [-0.838, 4.559, 14.351], [-5.961, 5.828, 14.39], [-4.02, 7.786, 14.339], [1.691, 3.851, 14.841], [-0.227, 1.921, 14.931], [-3.45, 5.148, 14.974], [-1.515, 7.062, 14.98], [-6.688, 8.313, 15.058], [-8.635, 6.402, 15.076], [-6.533, 5.266, 16.878], [-9.743, 8.471, 16.892], [-1.393, 3.968, 16.874], [-4.605, 7.179, 16.822], [-7.831, 10.404, 16.85], [0.537, 5.886, 16.847], [-5.35, 9.657, 17.565], [-0.814, 1.359, 17.534], [-4.013, 4.557, 17.519], [-7.264, 7.748, 17.583], [1.116, 3.282, 17.505], [-2.1, 6.485, 17.511], [-3.684, 8.129, 19.307], [-6.874, 11.326, 19.332], [-2.364, 2.998, 19.316], [-5.596, 6.21, 19.324], [-8.791, 9.42, 19.333], [-0.431, 4.921, 19.291], [-8.266, 6.739, 20.029], [0.094, 2.251, 20.014], [-3.072, 5.51, 19.984], [-6.346, 8.666, 20.078], [2.014, 4.174, 20.049], [-1.154, 7.441, 19.945]]}}, {"contact_face": "(100)", "contact_strains_percent": [-1.4, -5.0], "area_angstrom2": 103.6, "formula": "Ir52Si130Ta48", "electron_barrier_eV": 0.48, "hole_barrier_eV": 0.64, "interface_energy_J_per_m2": 1.04, "rough_electron_barriers_at_the_semiconductors_upper_and_lower_faces_from_the_field_in_its_middle_eV": [0.39, 0.58], "depth_of_the_deepest_atom_whose_bonding_differs_from_the_bulks_angstrom": 4.0, "k_mesh": [6, 2, 1], "largest_force_eV_per_angstrom": 0.109, "relaxation_settled": true, "thickest_mixed_layer_angstrom": 0.9, "contact_atoms": 100, "contact_atoms_over_3.6_angstrom_from_the_semiconductors": 64, "structure_from_the_learned_potential": {"lattice_angstrom": [[3.846, 3.846, 0.0], [-15.386, 11.539, 0.0], [-2.005, 0.275, 39.319]], "species": ["Ta", "Ta", "Ta", "Ta", "Ta", "Ta", "Ta", "Ir", "Ta", "Ir", "Ir", "Ir", "Ir", "Ir", "Ir", "Ir", "Ir", "Ir", "Ir", "Ir", "Ir", "Ir", "Ir", "Ta", "Ta", "Ta", "Ta", "Ta", "Ta", "Ta", "Ta", "Si", "Si", "Si", "Si", "Si", "Si", "Si", "Ir", "Ir", "Ir", "Si", "Si", "Si", "Si", "Si", "Si", "Si", "Si", "Si", "Si", "Si", "Si", "Si", "Si", "Si", "Si", "Si", "Si", "Si", "Si", "Si", "Si", "Si", "Si", "Si", "Si", "Si", "Si", "Si", "Si", "Si", "Si", "Si", "Si", "Si", "Si", "Si", "Si", "Si", "Si", "Si", "Si", "Si", "Si", "Si", "Si", "Si", "Si", "Si", "Si", "Si", "Si", "Si", "Si", "Si", "Si", "Si", "Si", "Si", "Si", "Si", "Si", "Si", "Si", "Si", "Si", "Si", "Si", "Si", "Si", "Si", "Si", "Si", "Si", "Si", "Si", "Si", "Si", "Si", "Si", "Si", "Si", "Si", "Si", "Si", "Si", "Si", "Si", "Si", "Si", "Si", "Si", "Si", "Si", "Si", "Si", "Si", "Si", "Si", "Si", "Si", "Si", "Si", "Si", "Si", "Si", "Si", "Si", "Si", "Si", "Si", "Si", "Ir", "Si", "Ir", "Si", "Si", "Si", "Si", "Si", "Si", "Si", "Si", "Si", "Si", "Ta", "Ta", "Ir", "Ir", "Ta", "Ta", "Ta", "Ta", "Ir", "Ir", "Ta", "Ir", "Ir", "Ir", "Ir", "Ta", "Ir", "Ta", "Ir", "Ir", "Ir", "Ir", "Ta", "Ir", "Ta", "Ta", "Ta", "Ir", "Ta", "Ir", "Ta", "Ta", "Ta", "Ta", "Ta", "Ta", "Ta", "Ta", "Ta", "Ta", "Ir", "Ir", "Ir", "Ir", "Ir", "Ir", "Ir", "Ir", "Ir", "Ir", "Ir", "Ir", "Ir", "Ir", "Ir", "Ir", "Ta", "Ta", "Ta", "Ta", "Ta", "Ta", "Ta", "Ta"], "cartesian_positions_angstrom": [[-7.603, 9.487, -16.126], [-12.774, 10.677, -16.146], [-10.924, 12.679, -16.174], [-9.553, 7.583, -16.086], [1.066, 4.605, -15.981], [-0.862, 2.732, -15.961], [-4.135, 6.29, -15.872], [1.931, 1.941, -15.827], [-2.223, 8.221, -15.833], [-1.494, 5.536, -15.827], [-4.979, 8.844, -15.878], [-6.942, 6.918, -15.887], [-3.42, 3.641, -15.797], [3.827, 3.913, -15.791], [-10.134, 10.136, -15.612], [-8.254, 12.025, -15.552], [-1.537, 1.407, -13.791], [-6.439, 10.242, -13.764], [-8.428, 8.393, -13.739], [0.714, 3.029, -13.642], [-10.26, 12.124, -13.698], [-2.813, 6.851, -13.549], [-4.799, 4.996, -13.527], [-5.734, 7.607, -13.568], [-0.157, 6.155, -13.514], [-13.448, 11.951, -13.551], [-1.961, 4.158, -13.41], [-3.754, 9.499, -13.402], [-11.832, 14.195, -13.443], [-11.461, 9.594, -13.381], [-8.597, 10.627, -12.317], [-0.1, 1.335, -12.057], [-9.944, 7.86, -11.937], [-4.049, 7.536, -11.577], [0.866, 4.023, -11.56], [-3.839, 4.01, -11.481], [-11.488, 11.819, -11.583], [-7.487, 7.806, -11.506], [-9.569, 13.361, -11.309], [-2.177, 2.265, -11.138], [2.021, 1.985, -11.137], [-0.94, 5.509, -10.994], [-11.154, 9.518, -10.644], [-11.361, 14.704, -10.706], [-3.888, 9.585, -10.316], [-7.659, 9.709, -10.094], [-4.026, 5.797, -10.02], [0.166, 1.461, -9.681], [-10.08, 13.448, -8.913], [-2.001, 5.755, -8.885], [-5.723, 9.635, -8.835], [-1.892, 1.981, -8.798], [-9.631, 9.591, -8.835], [-5.943, 5.793, -8.788], [-12.728, 13.483, -8.793], [-13.423, 11.519, -7.555], [-9.686, 11.546, -7.528], [-1.918, 7.683, -7.51], [1.977, 3.84, -7.498], [-9.627, 7.69, -7.463], [-5.799, 7.72, -7.463], [-1.886, 3.886, -7.457], [-7.737, 11.542, -6.15], [-3.845, 7.675, -6.129], [-7.71, 7.708, -6.101], [0.047, 3.836, -6.123], [-3.84, 3.853, -6.128], [-11.558, 11.514, -6.116], [0.048, 0.034, -6.134], [-11.539, 9.616, -4.76], [-3.846, 9.616, -4.76], [-7.693, 9.616, -4.76], [0.0, 5.77, -4.76], [-3.846, 5.77, -4.76], [-11.539, 13.462, -4.76], [0.0, 1.923, -4.76], [-5.77, 9.616, -3.4], [-1.923, 5.77, -3.4], [-5.77, 5.77, -3.4], [1.923, 1.923, -3.4], [-1.923, 1.923, -3.4], [-9.616, 9.616, -3.4], [-9.616, 13.462, -3.4], [-9.616, 7.693, -2.04], [-1.923, 7.693, -2.04], [-5.77, 7.693, -2.04], [1.923, 3.846, -2.04], [-1.923, 3.846, -2.04], [-9.616, 11.539, -2.04], [-13.462, 11.539, -2.04], [-3.846, 7.693, -0.68], [0.0, 3.846, -0.68], [-3.846, 3.846, -0.68], [-11.539, 11.539, -0.68], [0.0, 0.0, -0.68], [-7.693, 7.693, -0.68], [-7.693, 11.539, -0.68], [-3.846, 9.616, 0.68], [0.0, 5.77, 0.68], [-3.846, 5.77, 0.68], [-11.539, 13.462, 0.68], [0.0, 1.923, 0.68], [-7.693, 9.616, 0.68], [-11.539, 9.616, 0.68], [-1.923, 5.77, 2.04], [1.923, 1.923, 2.04], [-1.923, 1.923, 2.04], [-9.616, 9.616, 2.04], [-9.616, 13.462, 2.04], [-5.77, 5.77, 2.04], [-5.77, 9.616, 2.04], [-1.923, 7.693, 3.4], [1.923, 3.846, 3.4], [-1.923, 3.846, 3.4], [-9.616, 11.539, 3.4], [-13.462, 11.539, 3.4], [-5.77, 7.693, 3.4], [-9.616, 7.693, 3.4], [0.0, 3.846, 4.76], [-11.539, 11.539, 4.76], [0.0, 0.0, 4.76], [-7.693, 7.693, 4.76], [-7.693, 11.539, 4.76], [-3.846, 3.846, 4.76], [-3.846, 7.693, 4.76], [0.033, 5.767, 6.125], [-11.558, 13.446, 6.125], [-0.005, 1.938, 6.13], [-7.694, 9.606, 6.117], [-11.571, 9.623, 6.125], [-3.836, 5.77, 6.13], [-3.822, 9.618, 6.117], [-5.748, 9.525, 7.456], [-1.889, 5.728, 7.469], [-9.636, 9.653, 7.458], [-5.759, 5.817, 7.506], [-13.477, 13.46, 7.501], [-9.655, 13.44, 7.504], [-1.906, 1.959, 7.529], [-9.645, 7.653, 8.64], [-1.883, 7.686, 8.728], [-13.654, 11.516, 8.84], [1.954, 3.859, 8.851], [-9.737, 11.527, 8.889], [-5.756, 7.697, 8.958], [-1.911, 3.876, 8.946], [-7.846, 7.662, 10.13], [-3.922, 3.982, 10.21], [-11.741, 11.434, 10.172], [0.094, 3.91, 10.235], [-3.465, 7.652, 10.437], [3.757, 3.809, 10.4], [-7.211, 11.432, 10.452], [-9.412, 11.41, 11.298], [0.077, 5.894, 11.507], [-5.637, 7.686, 11.481], [-7.28, 5.83, 11.565], [-10.937, 9.593, 11.608], [-8.211, 9.369, 11.684], [-12.099, 13.202, 11.644], [-9.475, 13.773, 11.732], [-5.796, 10.165, 11.914], [-1.392, 1.663, 11.961], [-4.621, 5.463, 11.996], [-2.231, 6.489, 12.127], [1.057, 2.755, 12.083], [-14.969, 11.422, 13.0], [-7.78, 11.797, 13.723], [-10.481, 12.532, 13.666], [-7.013, 9.11, 13.739], [-4.326, 8.44, 13.884], [-2.861, 3.191, 13.945], [-0.874, 5.098, 13.967], [-9.701, 9.877, 13.903], [-1.631, 7.84, 13.97], [1.7, 4.271, 13.919], [-6.28, 6.531, 13.999], [-12.367, 10.595, 13.833], [-3.503, 5.823, 14.048], [-0.308, 2.392, 13.999], [-8.971, 7.245, 14.004], [-13.025, 13.212, 14.13], [-9.146, 11.304, 16.122], [-9.935, 13.957, 15.968], [-0.44, 6.552, 16.23], [-5.738, 7.983, 16.24], [-11.1, 9.344, 16.172], [-7.659, 6.036, 16.295], [-6.456, 10.608, 16.22], [-2.352, 4.62, 16.308], [-1.732, 1.873, 16.346], [-3.04, 7.295, 16.361], [0.21, 3.78, 16.374], [0.903, 1.163, 16.226], [-8.361, 8.676, 16.307], [2.857, 3.114, 16.238], [-4.958, 5.375, 16.432], [-11.73, 11.913, 16.263], [-0.978, 5.13, 18.663], [-4.345, 8.514, 18.69], [-7.816, 11.834, 18.589], [-14.977, 11.31, 18.479], [-2.905, 3.207, 18.654], [-6.28, 6.604, 18.702], [-9.745, 9.919, 18.572], [-13.086, 13.265, 18.437], [-3.593, 5.875, 18.736], [-7.029, 9.203, 18.649], [-10.423, 12.536, 18.587], [1.656, 4.352, 18.738], [-1.669, 7.788, 18.733], [-8.969, 7.282, 18.625], [-12.37, 10.596, 18.578], [-0.276, 2.416, 18.735], [-1.514, 3.688, 20.982], [-4.829, 7.124, 21.083], [-8.322, 10.424, 20.891], [-11.735, 13.814, 20.747], [0.416, 5.617, 21.021], [-6.751, 5.195, 21.083], [-10.25, 8.497, 20.884], [-13.654, 11.883, 20.744], [-2.167, 6.442, 21.132], [-5.674, 9.671, 21.06], [-9.121, 13.121, 21.142], [-0.813, 1.076, 21.167], [-4.088, 4.518, 21.111], [-7.606, 7.756, 21.054], [-11.043, 11.195, 21.031], [1.086, 3.022, 21.128]]}, "structure_relaxed_in_r2scan": {"lattice_angstrom": [[3.846, 3.846, 0.0], [-15.386, 11.539, 0.0], [-2.209, 0.414, 39.254]], "species": ["Ta", "Ta", "Ta", "Ta", "Ta", "Ta", "Ta", "Ir", "Ta", "Ir", "Ir", "Ir", "Ir", "Ir", "Ir", "Ir", "Ir", "Ir", "Ir", "Ir", "Ir", "Ir", "Ir", "Ta", "Ta", "Ta", "Ta", "Ta", "Ta", "Ta", "Ta", "Si", "Si", "Si", "Si", "Si", "Si", "Si", "Ir", "Ir", "Ir", "Si", "Si", "Si", "Si", "Si", "Si", "Si", "Si", "Si", "Si", "Si", "Si", "Si", "Si", "Si", "Si", "Si", "Si", "Si", "Si", "Si", "Si", "Si", "Si", "Si", "Si", "Si", "Si", "Si", "Si", "Si", "Si", "Si", "Si", "Si", "Si", "Si", "Si", "Si", "Si", "Si", "Si", "Si", "Si", "Si", "Si", "Si", "Si", "Si", "Si", "Si", "Si", "Si", "Si", "Si", "Si", "Si", "Si", "Si", "Si", "Si", "Si", "Si", "Si", "Si", "Si", "Si", "Si", "Si", "Si", "Si", "Si", "Si", "Si", "Si", "Si", "Si", "Si", "Si", "Si", "Si", "Si", "Si", "Si", "Si", "Si", "Si", "Si", "Si", "Si", "Si", "Si", "Si", "Si", "Si", "Si", "Si", "Si", "Si", "Si", "Si", "Si", "Si", "Si", "Si", "Si", "Si", "Si", "Si", "Si", "Si", "Si", "Ir", "Si", "Ir", "Si", "Si", "Si", "Si", "Si", "Si", "Si", "Si", "Si", "Si", "Ta", "Ta", "Ir", "Ir", "Ta", "Ta", "Ta", "Ta", "Ir", "Ir", "Ta", "Ir", "Ir", "Ir", "Ir", "Ta", "Ir", "Ta", "Ir", "Ir", "Ir", "Ir", "Ta", "Ir", "Ta", "Ta", "Ta", "Ir", "Ta", "Ir", "Ta", "Ta", "Ta", "Ta", "Ta", "Ta", "Ta", "Ta", "Ta", "Ta", "Ir", "Ir", "Ir", "Ir", "Ir", "Ir", "Ir", "Ir", "Ir", "Ir", "Ir", "Ir", "Ir", "Ir", "Ir", "Ir", "Ta", "Ta", "Ta", "Ta", "Ta", "Ta", "Ta", "Ta"], "cartesian_positions_angstrom": [[-7.532, 9.466, -16.08], [-12.649, 10.84, -15.891], [-10.795, 12.843, -16.123], [-9.496, 7.565, -16.039], [1.231, 4.634, -15.924], [-0.718, 2.778, -15.863], [-4.099, 6.218, -15.812], [2.009, 1.961, -15.715], [-2.181, 8.114, -15.784], [-1.456, 5.456, -15.754], [-4.907, 8.804, -15.814], [-6.889, 6.883, -15.782], [-3.382, 3.575, -15.716], [3.923, 3.937, -15.697], [-10.059, 10.128, -15.706], [-8.262, 12.076, -15.484], [-1.415, 1.421, -13.68], [-6.394, 10.261, -13.716], [-8.398, 8.402, -13.707], [0.771, 3.106, -13.543], [-10.45, 11.962, -13.698], [-2.755, 6.794, -13.433], [-4.844, 5.025, -13.496], [-5.702, 7.635, -13.545], [-0.14, 6.069, -13.503], [-13.639, 11.928, -13.338], [-1.958, 4.084, -13.296], [-3.701, 9.494, -13.274], [-11.928, 14.106, -13.437], [-11.439, 9.577, -13.37], [-8.56, 10.69, -12.346], [-0.139, 1.718, -11.786], [-9.85, 7.848, -11.871], [-4.095, 7.482, -11.543], [0.922, 4.072, -11.44], [-3.957, 4.056, -11.472], [-11.496, 11.822, -11.516], [-7.375, 7.807, -11.469], [-9.526, 13.323, -11.339], [-2.277, 2.343, -11.087], [2.082, 2.03, -11.013], [-0.977, 5.57, -10.973], [-11.119, 9.446, -10.656], [-11.268, 14.83, -10.854], [-3.9, 9.581, -10.306], [-7.714, 9.684, -10.075], [-4.071, 5.796, -9.941], [0.548, 1.238, -9.293], [-10.033, 13.387, -8.934], [-2.022, 5.758, -8.859], [-5.76, 9.629, -8.845], [-1.658, 1.962, -8.824], [-9.653, 9.541, -8.8], [-5.991, 5.779, -8.743], [-12.549, 13.547, -8.737], [-13.472, 11.476, -7.564], [-9.674, 11.519, -7.522], [-1.938, 7.669, -7.479], [1.986, 3.864, -7.478], [-9.64, 7.656, -7.435], [-5.818, 7.722, -7.451], [-1.867, 3.854, -7.47], [-7.744, 11.528, -6.13], [-3.862, 7.675, -6.118], [-7.718, 7.71, -6.089], [0.049, 3.844, -6.119], [-3.828, 3.848, -6.137], [-11.558, 11.528, -6.125], [0.031, 0.025, -6.095], [-11.539, 9.616, -4.76], [-3.846, 9.616, -4.76], [-7.693, 9.616, -4.76], [0.0, 5.77, -4.76], [-3.846, 5.77, -4.76], [-11.539, 13.462, -4.76], [0.0, 1.923, -4.76], [-5.77, 9.616, -3.4], [-1.923, 5.77, -3.4], [-5.77, 5.77, -3.4], [1.923, 1.923, -3.4], [-1.923, 1.923, -3.4], [-9.616, 9.616, -3.4], [-9.616, 13.462, -3.4], [-9.616, 7.693, -2.04], [-1.923, 7.693, -2.04], [-5.77, 7.693, -2.04], [1.923, 3.846, -2.04], [-1.923, 3.846, -2.04], [-9.616, 11.539, -2.04], [-13.462, 11.539, -2.04], [-3.846, 7.693, -0.68], [0.0, 3.846, -0.68], [-3.846, 3.846, -0.68], [-11.539, 11.539, -0.68], [0.0, 0.0, -0.68], [-7.693, 7.693, -0.68], [-7.693, 11.539, -0.68], [-3.846, 9.616, 0.68], [0.0, 5.77, 0.68], [-3.846, 5.77, 0.68], [-11.539, 13.462, 0.68], [0.0, 1.923, 0.68], [-7.693, 9.616, 0.68], [-11.539, 9.616, 0.68], [-1.923, 5.77, 2.04], [1.923, 1.923, 2.04], [-1.923, 1.923, 2.04], [-9.616, 9.616, 2.04], [-9.616, 13.462, 2.04], [-5.77, 5.77, 2.04], [-5.77, 9.616, 2.04], [-1.923, 7.693, 3.4], [1.923, 3.846, 3.4], [-1.923, 3.846, 3.4], [-9.616, 11.539, 3.4], [-13.462, 11.539, 3.4], [-5.77, 7.693, 3.4], [-9.616, 7.693, 3.4], [0.0, 3.846, 4.76], [-11.539, 11.539, 4.76], [0.0, 0.0, 4.76], [-7.693, 7.693, 4.76], [-7.693, 11.539, 4.76], [-3.846, 3.846, 4.76], [-3.846, 7.693, 4.76], [0.032, 5.763, 6.132], [-11.548, 13.443, 6.126], [-0.016, 1.939, 6.132], [-7.689, 9.609, 6.109], [-11.555, 9.621, 6.111], [-3.844, 5.771, 6.126], [-3.834, 9.623, 6.116], [-5.757, 9.544, 7.466], [-1.899, 5.727, 7.468], [-9.622, 9.683, 7.448], [-5.769, 5.828, 7.5], [-13.476, 13.472, 7.484], [-9.623, 13.416, 7.491], [-1.91, 1.955, 7.549], [-9.658, 7.694, 8.631], [-1.926, 7.694, 8.708], [-13.602, 11.496, 8.788], [1.961, 3.85, 8.872], [-9.64, 11.525, 8.915], [-5.756, 7.706, 8.955], [-1.948, 3.888, 8.968], [-7.888, 7.664, 10.163], [-3.989, 4.003, 10.213], [-11.717, 11.505, 10.167], [0.08, 3.962, 10.239], [-3.582, 7.663, 10.344], [3.827, 3.703, 10.356], [-7.28, 11.461, 10.408], [-9.444, 11.382, 11.352], [0.036, 5.939, 11.526], [-5.752, 7.723, 11.479], [-7.34, 5.81, 11.539], [-11.009, 9.618, 11.61], [-8.478, 9.102, 11.921], [-12.258, 13.16, 11.731], [-9.529, 13.778, 11.706], [-5.903, 10.171, 11.839], [-1.457, 1.734, 12.006], [-4.766, 5.423, 12.008], [-2.384, 6.504, 12.089], [0.943, 2.814, 12.139], [-14.989, 11.525, 12.884], [-7.878, 11.892, 13.806], [-10.643, 12.65, 13.584], [-7.03, 9.244, 13.781], [-4.392, 8.541, 13.898], [-2.99, 3.209, 13.996], [-0.985, 5.12, 13.88], [-9.845, 10.049, 14.02], [-1.751, 7.866, 13.938], [1.652, 4.29, 13.94], [-6.364, 6.643, 13.99], [-12.472, 10.672, 13.833], [-3.614, 5.836, 14.04], [-0.382, 2.419, 14.09], [-9.028, 7.436, 13.845], [-13.115, 13.303, 14.244], [-9.236, 11.404, 16.196], [-10.059, 14.082, 15.956], [-0.534, 6.576, 16.219], [-5.82, 8.034, 16.265], [-11.215, 9.429, 16.215], [-7.764, 6.11, 16.261], [-6.538, 10.667, 16.201], [-2.452, 4.659, 16.328], [-1.792, 1.939, 16.371], [-3.176, 7.292, 16.311], [0.114, 3.879, 16.356], [0.835, 1.222, 16.36], [-8.453, 8.747, 16.311], [2.762, 3.174, 16.376], [-5.098, 5.371, 16.397], [-11.802, 11.994, 16.325], [-1.09, 5.229, 18.683], [-4.444, 8.571, 18.671], [-7.868, 11.881, 18.605], [-15.066, 11.402, 18.646], [-3.02, 3.31, 18.655], [-6.382, 6.659, 18.695], [-9.792, 9.956, 18.559], [-13.17, 13.354, 18.621], [-3.726, 5.93, 18.724], [-7.109, 9.253, 18.634], [-10.479, 12.629, 18.561], [1.546, 4.463, 18.752], [-1.799, 7.833, 18.72], [-9.043, 7.32, 18.619], [-12.457, 10.676, 18.577], [-0.387, 2.526, 18.744], [-1.6, 3.779, 21.004], [-4.966, 7.154, 21.087], [-8.391, 10.473, 20.913], [-11.705, 13.845, 20.888], [0.341, 5.716, 21.029], [-6.888, 5.225, 21.072], [-10.312, 8.529, 20.898], [-13.641, 11.915, 20.916], [-2.353, 6.446, 21.156], [-5.762, 9.735, 21.066], [-9.129, 13.173, 21.087], [-0.88, 1.15, 21.183], [-4.277, 4.52, 21.104], [-7.698, 7.819, 21.074], [-11.034, 11.221, 20.883], [0.988, 3.128, 21.1]]}}], "notes_on_the_results": {"notes": ["the chemical potentials given are in the middle of the range that the two crystals allow; the search could add or remove atoms at those, as if from a reservoir, and the interface energy includes what that gained; had the two crystals been their only source, with pure elements left over, the same cells would give about 0.8 J/m², or less if those elements reacted in turn", "in 1 of its 2 cells the two crystals have mixed, so the interface isn't abrupt: the barrier there is that of the mixed layer found, and not of the contact's own crystal and face, and the interface energy includes the heat of that reaction, as far as this thin cell and short search let it go"]}, "run_times": ["structure search with the learned potential PET-MAD, 2 runs (160 to 230 atoms): 1,137 to 1,707 s each on 16 vCPUs (AMD EPYC).", "r²SCAN relaxation in our DFT code (160 atoms): 1,141 s on 16 vCPUs (AMD EPYC).", "r²SCAN single point in our DFT code (160 atoms): 599 s on 16 vCPUs (AMD EPYC).", "r²SCAN relaxation in our DFT code (230 atoms): 1,962 s on 60 vCPUs (AMD EPYC).", "r²SCAN single point in our DFT code (230 atoms): 193 s on 60 vCPUs (AMD EPYC)."]}